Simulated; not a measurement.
{"formula": "RbBa2PuI8", "space_group": "P2/m", "property": "orbital make-up of the electronic states", "method": {"name": "r²SCAN+U (U = 1 eV on Pu), with Löwdin's projections of the states", "program": "dft", "known_error": "We haven't tested it with a U on an f shell, and without a U another choice of orbitals often changes a share by 10 to 60% of itself, and typically moves a centre by 0.1 eV, or by 0.3 for an early metal's d and 0.7 for a metal's p."}, "notes": ["The DFT code projects the states on free atoms' orbitals, made orthogonal by Löwdin's method, and our own script averages over energy, so counts and shares are approximate.", "A shell's centre is the mean energy of the middle 80% of its filled states, over all its element's atoms, and its marks are the means around their 10% and 90% points. Its count includes its share of the bonds, so a formally empty shell has one too.", "Energies are from the valence-band top, and states are counted down to −12 eV, or −17 for Rb 4p, Ba 5p, Pu 6d and I 5p. A shell may have gaps between its marks, so its centre is a mean and needn't be a level. Weight in a distant band can pull a mark far out, and the centre too.", "The U lowers the filled states of the shell that it acts on and raises the empty ones, so these figures depend on its size.", "In reality the 5f states of Pu are much changed by spin–orbit coupling and by correlation, which are left out, so their figures are only a rough guide.", "The shares of the highest filled and the lowest empty state are means over any states that are degenerate with them. Those within 0.3 eV can differ, since a flatter band nearby can outweigh that state.", "The rest of the states lies in shells that aren't named, such as most elements' outer s, or in no orbital, as between the atoms. Most metals' empty p shells aren't projected on, so their neighbours' counts and shares take in part of that weight.", "The empty d shell of Ba is projected on for the shares, and not for the counts.", "The d shells of Ba and Pu are wide enough to take in part of the neighbours' states, so their weight in the filled states can be too high.", "These states are calculated without spin–orbit coupling, which would split Ba 5p, I 5p and Rb 4p.", "The remaining notes are on the crystal's structure and ground state.", "r²SCAN+U can choose the wrong magnetic order, or give one to a crystal that really has none."], "caution": "The crystal's structure or ground state is in some doubt; see the notes after the results.", "values": {"filled_shells": {"Rb 4p": {"electrons_per_atom": 6.0, "centre_eV": -9.75, "lower_mark_eV": -9.9, "upper_mark_eV": -9.7}, "Ba 5p": {"electrons_per_atom": 6.0, "centre_eV": -12.43, "lower_mark_eV": -12.6, "upper_mark_eV": -11.6}, "Pu 6d": {"electrons_per_atom": 2.0, "centre_eV": null, "lower_mark_eV": null, "upper_mark_eV": -1.2}, "Pu 5f": {"electrons_per_atom": 5.3, "centre_eV": -0.81, "lower_mark_eV": -1.7, "upper_mark_eV": -0.2}, "I 5p": {"electrons_per_atom": 5.6, "centre_eV": -1.1, "lower_mark_eV": -2.0, "upper_mark_eV": -0.4}}, "shares_within_0.3_eV_of_the_valence_band_top_percent": {"I 5p": 65, "Pu 5f": 32, "Ba 5d": 2, "the rest": 1}, "shares_within_0.3_eV_of_the_conduction_band_bottom_percent": {"Pu 5f": 91, "I 5p": 7, "Ba 5d": 1, "the rest": 1}, "shares_of_the_highest_filled_state_percent": {"I 5p": 76, "Pu 5f": 23, "the rest": 1}, "shares_of_the_lowest_empty_state_percent": {"Pu 5f": 92, "I 5p": 6, "Ba 5d": 1, "the rest": 2}, "other_spins_edge_below_the_valence_band_top_eV": 0.15, "other_spins_edge_above_the_conduction_band_bottom_eV": 1.76, "top_and_bottom_have_opposite_spins": false}, "structure": {"cell": {"a": 7.657, "b": 10.433, "c": 7.927, "beta": 90.1}, "sites": [["Rb", "1a", 0, 0, 0], ["Ba", "2l", 0.5, 0.2511, 0.5], ["Pu", "1b", 0, 0.5, 0], ["I", "2m", 0.2532, 0, 0.3725], ["I", "2n", 0.2361, 0.5, 0.3317], ["I", "4o", 0.2402, 0.2875, 0.8563]], "relaxed_in": "r²SCAN+U (U = 1 eV on Pu)", "starting_structure": "a calculated one from the Alexandria database"}, "ground_state": {"method": "r²SCAN+U", "program": "dft", "energy_above_hull_meV_per_atom": 63, "magnetic_order": "ferromagnetic", "kind_of_order_is_decided_in_this_method": false}, "notes_on_the_results": {"notes": ["Part of Pu 6d lies far down, among the s bands, which pull its lower mark down to −11.3 eV, and can pull its centre too, which comes out at −3.24 eV, so neither is given as a value.", "The highest energy at which Rb 4p holds most of the states is −9.67 eV, and the next band begins 6.85 eV above that. The highest energy at which Ba 5p holds most of the states is −12.32 eV, and the next band begins 0.70 eV above that.", "The remaining notes are on the crystal's structure and ground state.", "The ground state's moments on plutonium are the spins alone, without the orbital moments that spin–orbit coupling brings. The real moments on plutonium, and their order, may be quite different, or they may vanish.", "The magnetic order is undecided, since the lowest states are too close to rank with confidence. The spins lie 7.7 Å or more apart and hardly couple, so they would be paramagnetic at all but the lowest temperatures.", "The gap depends on the order: in r²SCAN+U and on the same k-points, another state, with opposed spins and no net moment, has a gap that is 0.08 eV wider.", "The electrons with a U may settle in several states, and this is the lowest that a search found in this cell."]}, "run_times": {"this_property": ["r²SCAN+U single point with density of states, 2 runs (12 atoms, 48 k-points, 336-point k-mesh for the density of states, spin-polarised): 96 s to 3.7 min each on 16 vCPUs.", "Of these, the runs added for the analysis of the shells (methods run: r²SCAN+U) used 26 vCPU-minutes.", "Of these, the runs added for the analysis of the band edges (methods run: r²SCAN+U) used 59 vCPU-minutes.", "A calculation may also rest on runs that weren't added for it."]}}